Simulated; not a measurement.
{"what": "The passage of one P atom through monolayer h-BN with a divacancy.", "series": ["Non-metal atoms through monolayer h-BN with a divacancy (the atom changes)", "P atoms through openings in monolayer h-BN (the opening changes)", "P atoms through sheets with a divacancy (the sheet changes)"], "method": "Plane-wave PAW DFT in VASP 6.6.1, with Gaussian smearing of 0.01 eV, and a correction of the energy for the cell's dipole. Structures, and every value that names no other method, are from r²SCAN+rVV10 on Γ alone, at its own lattice constant. Structures, paths and vibrations are on quicker settings (450 eV, coarser grids and softer datasets), and the values under energies are single points at 500 eV. At each minimum and top the next lower total moment was tried too. So was the next higher, if the free guest and the empty sheet have that much, if moments were opposed, or if the gap for turning a spin was under 1.2 eV. Where a low-lying state had two or more unpaired electrons on separate atoms, one start with those opposed was tried as well. The values of HSE06+D3(BJ), rev-vdW-DF2, RPBE+D3(0) are single points at those structures, from r²SCAN+rVV10's lowest spin state and any of another total within 0.4 eV, and not their own minima or saddles. D3 is added by the library dftd3, with no three-body term. The periodic cell is neutral, with one guest, and the sheet free-standing, with no substrate or field. Spin is collinear, with no spin–orbit coupling. Energies are static, with no zero-point or thermal terms, except where they say so.", "search": "The learned potential PET-MAD-S 1.6 proposed the structures: it dropped the atom on up to ten spots of each face (or of one, where they're alike) and put it at 16 random places in the sheet, all within 2.5 Å of the defect's middle. The minima and tops given here were then relaxed in r²SCAN+rVV10, with every atom free and the cell fixed, by our own optimiser. A hop's images were roughly relaxed across it, each with a spring to its proposed place, and its saddle was then converged with no spring. A saddle's order was tested only in the guest's own vibrations. The atom was also dropped into the widest channel in r²SCAN+rVV10 itself, and straight over the potential's best landing if that lay within the sheet and no other drop had reached it. The path is the lowest over all those hops, which may be joined through copies by symmetry. Hops that looked far lower than the highest weren't climbed. No path was tried on which the atom stays behind in place of one of the sheet's, or carries one away, so a lower route may exist.", "lab_check": "This kind missed its only measured barrier: r²SCAN+rVV10 gives 4.2 eV for H through flat graphene, four times the 1.0 eV that one lab infers for it (Sun et al., arXiv:1912.09220), perhaps of another process. H's binding to graphene is within 3% of a value inferred from its lifetime on graphite, and Si's bond in graphene's vacancy within 4% of its imaged length. Six of seven observed sites or moments are right. The exception is H on h-BN, which is seen on B in a thin film, and here rests unbonded. Nothing is checked for the chalcogenides, or for a barrier at a defect.", "known_errors": "The search can miss a lower path or minimum. Two random cases that were searched again, harder and from another seed, gave the same within 1 meV, which is too few to say how often. The cell's size is still untested for atoms. The other functionals are at the main one's lattice constant, so part of their spread is strain. In graphene and h-BN, RPBE gains about 0.8 eV for each Å by which the sheet's bonds lengthen in all, which can be most of a low barrier, and rev-vdW-DF2 a third of that. ", "definitions": "A minimum counts if the guest has pulled none of the sheet's atoms from its place and lies within 3.3 Å of the defect's axis, or else only where no other was found. A landing is the lowest such one that an atom dropped from that side relaxed into, which can lie within the sheet, or any lower one on the paths at over 0.5 Å from the middle on that side, if the way from there has the same top. A barrier is the path's top over that landing, so it leaves out the energy to get away again afterwards. The binding energy is the free atom's and the empty sheet's, less that of the deepest minimum that counts, which needn't lie on the path. A height is over the sheet's middle plane, as that lies about the atom. ", "empty_sheet": {"cell": "B35N35", "lattice_constant_A": 2.498, "faces_are_alike": true, "widest_straight_channel_radius_to_the_nuclei_A": 1.8, "buckling_A": 0.03, "cell_moment_muB": 0, "gap_between_the_cells_levels_at_Γ_eV": {"r²SCAN+rVV10": 2.36, "HSE06+D3(BJ)": 3.51}, "about": "It was relaxed from the lowest form that an earlier search, in our DFT code, had found from starts near the plain cut. One whose atoms have hopped to other sites could be lower.", "largest_move_as_the_opening_relaxed_A": 0.34}, "free_atom_moment_muB": {"r²SCAN+rVV10": 3.0, "HSE06+D3(BJ)": 3.0, "rev-vdW-DF2": 3.0, "RPBE+D3(0)": 3.0}, "outcome": "From above the atom relaxes as far as it does from below, so no barrier was found on the way in. What holds it back is the depth of its minimum. Another drop stopped further out, at a height of 0.6 Å and 0.3 eV higher in r²SCAN+rVV10, and the hop in from there wasn't climbed. In r²SCAN+rVV10 the opening holds the atom 7.3 eV more tightly than the perfect sheet's face does, so getting away costs more than passing.", "energies": {"barrier_from_above_eV": {"r²SCAN+rVV10": 0.0}, "binding_energy_eV": {"r²SCAN+rVV10": 7.43, "HSE06+D3(BJ)": 7.66, "rev-vdW-DF2": 6.99, "RPBE+D3(0)": 6.53}, "deepest_minimum_over_an_adatom_on_the_perfect_sheet_eV": {"r²SCAN+rVV10": -7.3, "HSE06+D3(BJ)": -7.49, "rev-vdW-DF2": -6.82, "RPBE+D3(0)": -6.39}}, "agreement": {"binding_energy": "The 4 functionals span 1.13 eV (15% of r²SCAN+rVV10's value), and agree on the sign."}, "landing_from_above": {"height_A": 0.0, "nearest_neighbours_A": {"N": [1.81, 1.81], "B": [1.96, 1.96]}, "moment_in_the_guest's_paw_sphere_muB": 0.2, "guest_bader_charge_e": 0.93, "largest_move_of_a_sheet_atom_A": 0.53, "sheet_bonds_opened": ["B–B from 1.94 to 2.77 Å"], "cell_moment_muB": {"r²SCAN+rVV10": 1.0, "HSE06+D3(BJ)": 1.0, "rev-vdW-DF2": 1.0, "RPBE+D3(0)": 1.0}, "gap_between_the_cells_levels_at_Γ_eV": {"r²SCAN+rVV10": 1.34, "HSE06+D3(BJ)": 1.93}}, "structures": {"about": "Cartesian positions in Å, from r²SCAN+rVV10, of the guest and then of 24 of the sheet's atoms about its way.", "cell": [[14.99, 0.0, 0.0], [-7.495, 12.982, 0.0], [0.0, 0.0, 14.0]], "empty": ["B -1.98 2.48 0.00", "N -0.88 1.57 0.00", "N -1.92 3.93 0.01", "B 1.91 -3.95 0.01", "B 0.84 -1.61 0.00", "N 1.96 -2.52 0.01", "B 1.81 0.07 0.00", "N 3.16 -0.43 0.00", "B 0.48 2.24 -0.01", "N 1.76 1.56 -0.01", "B -0.65 4.60 0.00", "N 0.55 3.78 -0.01", "B 3.23 -1.86 0.01", "B 4.38 0.32 0.00", "B 3.02 2.39 -0.01", "N -4.36 -0.31 0.00", "B -4.31 -1.74 -0.01", "N -3.00 -2.36 -0.01", "B -3.14 0.48 0.00", "N -1.80 -0.02 -0.01", "N -3.26 1.88 0.01", "B -0.56 -3.82 -0.01", "B -1.70 -1.53 -0.01", "N -0.47 -2.30 -0.01"], "landing_from_above": ["P -0.04 0.03 0.00", "B -1.79 2.47 -0.08", "N -0.50 1.77 -0.10", "N -1.83 3.94 -0.10", "B 1.84 -3.94 -0.24", "B 0.48 -1.83 -0.32", "N 1.80 -2.47 -0.23", "B 1.83 0.50 0.32", "N 3.04 -0.32 0.23", "B 0.67 2.58 0.09", "N 1.92 1.91 0.31", "B -0.62 4.70 -0.05", "N 0.64 4.01 0.05", "B 3.04 -1.76 0.00", "B 4.33 0.38 0.24", "B 3.16 2.58 0.26", "N -4.33 -0.38 0.09", "B -4.38 -1.82 0.05", "N -3.15 -2.56 -0.04", "B -3.03 0.32 0.07", "N -1.79 -0.45 0.09", "N -3.05 1.76 -0.01", "B -0.66 -4.03 -0.26", "B -1.90 -1.87 -0.09", "N -0.69 -2.61 -0.31"]}, "run_times": ["r²SCAN+rVV10 relaxations of the perfect sheet's unit in VASP, at eight lattice constants (2 atoms): 412 s on 8 vCPUs (AMD EPYC).", "r²SCAN+rVV10 relaxation in VASP, with any trials of other spin states, 7 runs (70 to 71 atoms): 876 to 7,432 s each on 16 vCPUs (AMD EPYC).", "a search for resting places and paths, by the learned potential PET-MAD-S 1.6 (71 atoms): 107 s on 8 vCPUs (AMD EPYC).", "single points in VASP, with any trials of other spin states, by r²SCAN+rVV10, rev-vdW-DF2, RPBE+D3(0), 2 runs (70 to 71 atoms): 1,650 to 3,489 s each on 16 vCPUs (AMD EPYC, Intel Xeon).", "single points in VASP, with any trials of other spin states, by r²SCAN+rVV10, HSE06+D3(BJ), 2 runs (70 to 71 atoms): 473 to 833 s each on 32 vCPUs (AMD EPYC, Intel Xeon).", "single points in VASP, with any trials of other spin states, by r²SCAN+rVV10, rev-vdW-DF2, RPBE+D3(0) (1 atoms): 434 s on 8 vCPUs (AMD EPYC).", "single points in VASP, with any trials of other spin states, by r²SCAN+rVV10, HSE06+D3(BJ) (1 atoms): 282 s on 8 vCPUs (AMD EPYC).", "single points in VASP, with any trials of other spin states, by r²SCAN+rVV10 (1 atoms): 112 s on 8 vCPUs (AMD EPYC)."]}